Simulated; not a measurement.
{"formula": "ScMgRh", "space_group": "I4mm", "property": "Bader charges", "method": {"name": "r²SCAN, with Bader's analysis of the density", "program": "our DFT code", "known_error": "In our tests on over 100 crystals, our DFT code's and VASP's mean charges of an element differed by 0.01 e in the median, and by about 0.3 e at most, in perchlorates, where our DFT code's match a calculation with all the electrons."}, "notes": ["A Bader charge is not an oxidation state: in a salt it's usually smaller, and in an alloy it also counts how the atoms share the space.", "Our own script averages the atoms' charges, and gives any maximum of the density on a bond between two like atoms of a non-metal or metalloid to those atoms.", "Electrons between the atoms, as in an electride, count as an atom's unless the density has a maximum there."], "structure": {"cell": {"a": 3.211, "c": 10.728}, "sites": [["Sc", "2a", 0, 0, 0], ["Mg", "2a", 0, 0, 0.2805], ["Rh", "2a", 0, 0, 0.6339]], "relaxed_in": "r²SCAN", "starting_structure": "a calculated one from the Alexandria database"}, "values": {"mean_charges_e": {"Sc": 1.39, "Mg": 1.29, "Rh": -2.68}, "mean_basin_volumes_Å3": {"Sc": 12.6, "Mg": 8.7, "Rh": 34.0}}, "ground_state": {"method": "r²SCAN", "program": "our DFT code", "energy_above_hull_meV_per_atom": 100, "magnetic_order": "none"}, "run_times": {"this_property": ["Our DFT code, r²SCAN single point with Bader charges (3 atoms, 3,969 k-points): 20 s on 4 vCPUs (Intel Xeon)."]}}